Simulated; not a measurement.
{"formula": "MgNiPd2", "space_group": "P4/mmm", "property": "plasma frequency and Fermi velocity", "method": {"name": "r²SCAN", "program": "The DFT code and BoltzTraP2 26.3.1", "known_error": "In our tests on 28 metals, its plasma frequencies missed the measured ones by 13% in the median and were mostly too high, most of all in the magnets Fe and FeSn, at 1.7 and 2.6 times the measured."}, "notes": ["BoltzTraP2 interpolated the bands from 441 irreducible k-points. The sums over the Fermi surface are at 300 K, without spin–orbit coupling. The plasma frequency is Drude's, unscreened. All electrons are taken to have one mean free path λ, which isn't calculated. Correlations that make electrons heavier are left out.", "These are the figures of the magnetic order that is given, and can change much with that order.", "The remaining notes are on the crystal's structure and ground state.", "r²SCAN can give a metal moments that are too large, or that the real one lacks, and can choose the wrong order."], "values": {"plasma_frequency_eV": 3.3, "rms_fermi_velocity_1e5_m_per_s": 3.88, "resistivity_times_mean_free_path_1e-16_ohm_m2": 20.2, "lowest_plasma_frequency_eV": 3.26, "highest_plasma_frequency_eV": 3.32, "resistivity_times_mean_free_path_along_best_axis_1e-16_ohm_m2": 20.0, "resistivity_times_mean_free_path_along_worst_axis_1e-16_ohm_m2": 20.3}, "structure": {"cell": {"a": 4.286, "c": 3.053}, "sites": [["Mg", "1a", 0, 0, 0], ["Ni", "1c", 0.5, 0.5, 0], ["Pd", "2e", 0, 0.5, 0.5]], "relaxed_in": "r²SCAN", "starting_structure": "a calculated one from the Alexandria database"}, "ground_state": {"method": "r²SCAN", "program": "dft", "energy_above_hull_meV_per_atom": 94, "magnetic_order": "antiferromagnetic"}, "notes_on_the_results": {"notes": ["The plasma frequency is 3.32 eV in the ab plane and 3.26 along c, with a root mean square of 3.30. On their own k-mesh, these sums have 0.39 states per eV and atom at the Fermi level.", "The resistivity times λ is 20.3 × 10⁻¹⁶ Ω m² in the ab plane and 20.0 along c, with a harmonic mean of 20.2."]}, "run_times": {"this_property": ["r²SCAN single point with band energies, 5 runs (8 atoms, 1,872 k-points, spin-polarised): from 16 s (bands at 80 k-points) to 22 s (bands at 320 k-points) on 16 vCPUs (AMD EPYC), summing to 92 s.", "BoltzTraP2, band interpolation and Boltzmann transport, 3 runs (8 atoms, 18 bands): from 6 s (80 irreducible k-points) to 8 s (441 irreducible k-points) on 4 vCPUs (AMD EPYC), summing to 21 s.", "Together these used 26 vCPU-minutes."]}}